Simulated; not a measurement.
{"formula": "Ce2Cu2O2TeSe", "space_group": "P4mm", "property": "relaxed structure and formation energy", "method": {"name": "r²SCAN", "program": "dft", "known_error": "On compounds other than oxides and halides in our tests, it missed measured formation enthalpies by 0.06 eV per atom and volumes by 1.6% on average. Its competing phases and elements may have used any of our builds. Put on one zero, their energies agreed within 0.13 meV per atom in nine of ten, but about one magnetic run in fifty ended in another state."}, "notes": ["A learned potential took the relaxation's first steps, and DFT finished it. No distortion of lower symmetry was looked for, except any that an order of spins or orbitals brings, so the crystal may be unstable against one.", "The values with spin–orbit coupling rest on a further run, with no atom moved and the spins started along c. All the others leave it out.", "The hull is built from a list of measured and predicted phases of these elements, in the same method. Most of those were relaxed by a learned potential and then loosely by DFT, which in a few left the potential's cell as it was.", "In our tests the cohesive energies of 22 transition metals missed by 0.4 eV per atom on average, and a compound carries its elements' errors in proportion.", "A label such as Ce1 counts that element's sites, in the structure's order.", "Our list of phases has no other structure of this formula, so none was compared.", "r²SCAN leaves the 4f electron of trivalent Ce at the Fermi level, which can make an insulator a metal. A partly filled 4f shell has several states in r²SCAN, and a calculation can end in one that is up to 0.1 eV per atom above the lowest. r²SCAN binds monovalent Cu in oxides too weakly against divalent Cu and the metal, by about 0.1 eV for each Cu atom in our test against measurement. So it makes Cu₂O unstable against CuO and Cu, though the real one is stable.", "Beside the open 4f shell of trivalent Ce, Eu or Yb, the gap in r²SCAN usually opens at the 4f levels, and was 4 to 8 times too narrow in our tests on five oxides.", "r²SCAN can choose the wrong magnetic order, or give one to a crystal that really has none.", "The moment on Ce is the spin alone, without the orbital moment, which opposes the spin and is usually larger."], "caution": "Some of these results are doubtful; see the notes after them.", "structure": {"cell": {"a": 4.074, "c": 9.087}, "sites": [["Ce", "1a", 0, 0, 0], ["Ce", "1b", 0.5, 0.5, 0.2633], ["Cu", "2c", 0.5, 0, 0.6589], ["O", "2c", 0.5, 0, 0.1326], ["Te", "1a", 0, 0, 0.4724], ["Se", "1b", 0.5, 0.5, 0.8188]], "relaxed_in": "r²SCAN", "before_relaxation": {"source": "a calculated one from the Open Quantum Materials Database", "space_group": "P4mm", "cell": {"a": 4.119, "c": 9.056}, "sites": [["Ce", "1a", 0, 0, 0], ["Ce", "1b", 0.5, 0.5, 0.2673], ["Cu", "2c", 0.5, 0, 0.6588], ["O", "2c", 0.5, 0, 0.1345], ["Te", "1a", 0, 0, 0.4739], ["Se", "1b", 0.5, 0.5, 0.8193]]}}, "values": {"formation_energy_eV_per_atom": -2.091, "energy_above_hull_meV_per_atom": 33, "cohesive_energy_eV_per_atom": 5.37, "band_gap_eV": 0.31, "gap_is_direct": true, "least_direct_gap_eV": 0.31, "density_g_per_cm3": 7.11, "volume_Å3_per_atom": 18.85, "magnetic_order": "ferromagnetic", "kind_of_order_is_decided_in_this_method": false, "net_moment_μB_per_formula_unit": 2.0, "formation_energy_with_spin_orbit_eV_per_atom": -2.086, "band_gap_with_spin_orbit_eV": 0.28, "dimensions_of_bonding": 3, "is_polar": true, "nearest_neighbours_Å": {"Ce–O": 2.36, "Cu–Se": 2.5, "Cu–Te": 2.65}, "neighbours": {"Ce1": "4 O at 2.37 Å and 4 Se at 3.32 Å", "Ce2": "4 O at 2.36 Å and 4 Te at 3.45 Å [CeO₄Te₄ square antiprism]", "Cu": "2 Se at 2.50 Å, 2 Te at 2.65 Å and 4 Cu at 2.88 Å [CuSe₂Te₂ tetrahedron, angles 100 to 112°]", "O": "4 Ce (2 at 2.36 and 2 at 2.37 Å)", "Te": "4 Cu at 2.65 Å and 4 Ce at 3.45 Å", "Se": "4 Cu at 2.50 Å and 4 Ce at 3.32 Å"}, "shortest_distances_of_other_pairs_Å": {"Ce–Cu": 3.71, "Ce–Ce": 3.74}, "lowest_mixture_of_other_formulas": [{"formula": "Ce2CuO2Se2", "space_group": "P-4m2", "share_of_atoms": 0.438, "formation_energy_eV_per_atom": -2.527, "structure_is_by_analogy": true}, {"formula": "Ce2O2Te", "space_group": "I4/mmm", "share_of_atoms": 0.312, "formation_energy_eV_per_atom": -3.214, "structure_is_from": "the Materials Project"}, {"formula": "Cu7Te4", "space_group": "P-3m1", "share_of_atoms": 0.172, "formation_energy_eV_per_atom": -0.081, "structure_is_from": "OQMD"}, {"formula": "Cu", "share_of_atoms": 0.078}], "energy_above_that_mixture_meV_per_atom": 33}, "notes_on_the_results": {"notes": ["Through its 4 O and 4 Se, Ce1 shares faces with 4 Ce, edges with 4 Ce and 4 Cu, and corners with 4 Ce and 8 Cu. Through its 4 O and 4 Te, Ce2 shares faces with 4 Ce, edges with 4 Ce and 4 Cu, and corners with 4 Ce and 8 Cu. Through its 2 Te and 2 Se, Cu shares edges with 4 Ce and 4 Cu, and corners with 8 Ce and 4 Cu (Cu–Te/Se–Cu 100 to 109°).", "The formation energy is relative to fcc Ce, fcc Cu, O₂ molecules, trigonal Te and trigonal Se.", "The magnetic order is undecided, since an order that lay near or below parallel spins in rougher runs has no final run on this structure.", "A distortion to a lower symmetry shifts atoms by up to 0.02 Å, which is averaged out in the structure that is given. Before that averaging, Ce2 has 4 O (1 at 2.33, 2 at 2.36 and 1 at 2.38 Å); Ce1 has 4 O (1 at 2.34, 2 at 2.37 and 1 at 2.38 Å).", "The band gap is direct, at Z. Both edges of the gap belong to the majority spin.", "Spin–orbit coupling changes the gap by at most a third, and on average narrows the direct gaps by under a third of the least one, so the bands are taken not to be inverted by it."]}, "run_times": {"relaxation_and_ground_state": ["The learned potential PET-MAD, first guess at the structure, which DFT may not use (8 atoms): 11 s on 4 vCPUs (AMD EPYC).", "r²SCAN single point, 7 runs (spin-polarised): from 48 s (8 atoms, 64 k-points) to 6.6 min (16 atoms, 100 k-points, light settings) on 4 vCPUs (Intel Xeon), summing to 26 min.", "r²SCAN single point, 9 runs (spin-polarised): from 70 s to 9.8 min (both of those: 16 atoms, 108 k-points, light settings) on 16 vCPUs, summing to 45 min.", "r²SCAN relaxation, 5 runs (spin-polarised): from 1.7 min (8 atoms, 576 k-points, 2 steps) to 40 min (16 atoms, 126 k-points, 4 steps) on 16 vCPUs (Intel Xeon), summing to 79 min.", "r²SCAN single point (8 atoms, 216 k-points, light settings): 15 s on 4 vCPUs (Intel Xeon).", "r²SCAN relaxation, with its SCF unconverged, 2 runs (16 atoms, spin-polarised): 2.9 min (72 k-points) and 8.2 min (126 k-points) on 16 vCPUs (Intel Xeon).", "r²SCAN single point with band energies, 2 runs (8 atoms, 252 k-points, spin-polarised): 5.8 min (bands at 39 k-points) and 6.0 min (bands at 241 k-points) on 16 vCPUs (Intel Xeon).", "r²SCAN single point with band energies (8 atoms, 72 k-points, bands at 16 k-points, spin-polarised): 6.6 min on 4 vCPUs (Intel Xeon).", "r²SCAN+SOC single point with band energies, 2 runs (8 atoms, 72 k-points): 8.8 min (with a search for the band edges over many further k-points) and 8.9 min (bands at 16 k-points) on 16 vCPUs (Intel Xeon).", "Together these used 46 vCPU-hours."]}}